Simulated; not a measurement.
{"formula": "Sc3InC", "space_group": "Pm-3m", "property": "electron–phonon coupling and superconductivity", "method": {"name": "An attempt at harmonic phonons and their coupling to the electrons by linear response in r²SCAN, without spin–orbit coupling, and then at the isotropic Eliashberg equations, with an assumed μ* of 0.13, the conventional value (arXiv:cond-mat/9604124), which we take at the phonons' root mean square energy", "program": "dft"}, "notes": ["The DFT code relaxed the crystal again in r²SCAN, where its volume is the same. Linear response gave its harmonic phonons and their coupling to the electrons, on a mesh that stands for a supercell 14 Å wide. The electrons' smearing of 0.4 eV, with which the phonons were calculated, can hide a weak charge-density wave. For the sums over the Fermi surface, the phonons and their coupling were interpolated onto a much denser mesh."], "caution": "Some of these results are doubtful; see the notes after them.", "structure": {"cell": {"a": 4.543}, "sites": [["Sc", "3c", 0, 0.5, 0.5], ["In", "1a", 0, 0, 0], ["C", "1b", 0.5, 0.5, 0.5]], "relaxed_in": "r²SCAN", "starting_structure": "a calculated one from the Materials Project"}, "values": {"electron_phonon_coupling_lambda": null, "superconducting_temperature_K": null}, "ground_state": {"method": "r²SCAN", "program": "dft", "energy_above_hull_meV_per_atom": 0, "magnetic_order": "none"}, "notes_on_the_results": {"notes": ["No value is given. It is a semimetal or a poor metal, with a plasma energy of 0.7 eV in r²SCAN, whose few carriers depend too much on the functional and the mesh.", "The run's numbers follow all the same. They may be far off.", "Coupling: λ = 0.01, with 0.06 states per eV per atom at r²SCAN's Fermi level. The phonons that couple have a logarithmic mean of 20.1 meV and a root mean square of 29.3 meV, so λ⟨ω²⟩ = 11 meV². That product goes inversely as the mass of the atoms that move, so it weighs light atoms most, and compares the strength of scattering only between crystals of like masses. The highest phonon is 69.3 meV.", "Phonons under 18.4 meV give half of λ. By wavevector, the 3% of the zone that couples most strongly gives half. The three lowest of the 15 branches give 13%. By the atoms that move, Sc gives 0.01, In gives 0.00 and C gives 0.00.", "Transition: the isotropic Eliashberg equations give none down to 0.1 K with an assumed repulsion of μ* = 0.13, or even 0.10.", "The coupling makes the electrons 1 + λ = 1.01 times as heavy, and with that their heat capacity over the temperature is γ = 0.75 mJ/(mol K²) per formula unit. The bands alone give a plasma energy of E = 0.7 eV and a Fermi speed of v = 0.24 × 10⁶ m/s, in the mean over directions. With no isotropic transition, no gap, penetration depth or coherence length is given.", "With an eighth of the points on the mesh for the Fermi surface, λ comes out 2% higher. The density of states on the mesh for the Fermi surface is 5% above the converged one, so λ is probably about as much too high. The figure that is given for the states at the Fermi level is the converged one, and not the mesh's. The phonons' own mesh wasn't refined. The phonons were calculated directly at none of the wavevectors that would double the primitive cell, so an instability there could be missed."], "on_the_method": {"known_error": "In our tests on 39 superconductors it gave 0.3 to 5.5 times the measured transition temperature, and typically 1.3 times, on 20 its λ was typically 1.5 times the value inferred from experiment, and a few metals that hardly superconduct, or don't, got transitions of up to 12 K. Those runs had passed the checks that this one failed."}}, "run_times": {"this_property": ["r²SCAN single point, 2 runs (5 atoms): 4 s (5×5×5 k-mesh) and 7 s (11×11×11 k-mesh) on 4 vCPUs (AMD EPYC).", "r²SCAN relaxation (5 atoms, 500 k-points, 2 steps): 6 s on 4 vCPUs (AMD EPYC).", "r²SCAN DFPT electron–phonon coupling with its ground state, Boltzmann resistivity and Eliashberg equations (5 atoms, 9×9×9 k-mesh, 3×3×3 q-mesh, 22×22×22 fine k- and q-mesh): 19 min on 16 vCPUs (AMD EPYC).", "Together these used 5.0 vCPU-hours."]}}